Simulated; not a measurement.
{"formula": "Y4MgIn3", "space_group": "I4/mmm", "property": "electric field gradients and quadrupole couplings", "method": {"name": "r²SCAN", "program": "dft", "known_error": "In our tests on 74 crystals, 83 quadrupole couplings of various elements lay typically 10% from the measured ones, and within 25% four times in five, though small ones can be far off."}, "notes": ["The gradients are for atoms at rest. Vzz is the tensor's principal value of largest size. A coupling is the size of eQVzz/h, for the isotope's tabulated quadrupole moment Q (Stone, IAEA, INDC(NDS)-0833, 2021). A site's number counts its element's sites in the structure's order.", "Spin–orbit coupling is left out, which can move the gradients at and beside In. In our tests it moved some heavy elements' by next to nothing, and Bi's in Bi₂Se₃ by over half."], "caution": "Some of these results are doubtful; see the notes after them.", "values": {"sites": {"Y": {"Vzz_1e21_V_per_m2": 0.12, "asymmetry": 0.37}, "Mg": {"Vzz_1e21_V_per_m2": 0.31, "asymmetry": 0.0, "isotope": "25Mg", "quadrupole_coupling_size_MHz": 1.5, "highest_NQR_line_MHz": 0.449}, "In1": {"Vzz_1e21_V_per_m2": 3.1, "asymmetry": 0.0, "Vzz_axis": "along c", "isotope": "115In", "quadrupole_coupling_size_MHz": 57.8, "highest_NQR_line_MHz": 9.63}, "In2": {"Vzz_1e21_V_per_m2": -3.42, "asymmetry": 0.0, "Vzz_axis": "along c", "isotope": "115In", "quadrupole_coupling_size_MHz": 63.8, "highest_NQR_line_MHz": 10.6}}}, "structure": {"cell": {"a": 5.307, "c": 15.078}, "sites": [["Y", "8g", 0, 0.5, 0.1253], ["Mg", "2a", 0, 0, 0], ["In", "2b", 0, 0, 0.5], ["In", "4e", 0, 0, 0.2462]], "relaxed_in": "r²SCAN", "starting_structure": "a calculated one from the Alexandria database"}, "ground_state": {"method": "r²SCAN", "program": "dft", "energy_above_hull_meV_per_atom": 49, "magnetic_order": "none"}, "notes_on_the_results": {"notes": ["By Löwdin's projections, In1's p orbital along the axis of Vzz holds 0.80 electrons, and the two across it 0.96 each on average; In2's p orbital along the axis of Vzz holds 0.90 electrons, and the two across it 0.79 each on average. These counts move charge from anions to cations, so they compare only between sites with like neighbours, and to about 0.03 electron. In our tests an imbalance of under 0.2 electron followed the gradient poorly.", "At Y and Mg, a coarser mesh of k-points may change the gradient by up to a quarter, or by 0.04 × 10²¹ V/m² where it is small."]}, "run_times": {"this_property": ["r²SCAN single point with electric field gradients (8 atoms, 1,944 k-points): 11 s on 16 vCPUs (AMD EPYC).", "r²SCAN single point with electric field gradients (8 atoms, 864 k-points): 12 s on 4 vCPUs (AMD EPYC).", "r²SCAN single point (8 atoms, 400 k-points): 10 s on 4 vCPUs (AMD EPYC).", "Together these used 4.4 vCPU-minutes."]}}